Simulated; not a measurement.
{"material": "amorphous Ta₇₄Hf₂₀Ti₆ oxide", "family": "amorphous high-κ oxides", "design": {"base": "Ta", "second": "Ti", "second_percent": 6, "third": "Hf", "third_percent": 20, "fourth": null, "fourth_percent": 0, "nitrogen": 0}, "nominal_atomic_percent": {"Hf": 5.93, "O": 70.33, "Ta": 21.96, "Ti": 1.78}, "method": "One cell of this glass, which learned potentials quenched from the melt and DFT then relaxed. One cell's values scatter about the glass's. Springs kept the hot anions from pairing. So fast a quench leaves more disorder than a real glass has, and the composition may really crystallise or unmix. VASP then calculated the cells in r²SCAN+rVV10 at one k-point, without spin. A cell counts as relaxed if no force is over 0.15 eV/Å. A learned potential proposes how the ions follow a strain or a field, and directions in which it slides are pinned. That can leave one cell's modulus a fifth too high. The moduli are Voigt's averages, an upper bound. Neighbours are counted within 1.32 times the cation's usual distance to its three nearest anions, and their means are over the cations. The mean bond length averages each kind of bond's median. The formation energy is from the elements' crystals and molecules, whose runs had their own cutoff and k-meshes, with no correction. The electrons' responses are plain r²SCAN's. The spectrum is of independent electrons on a finer mesh, with the empty bands raised by HSE06's shift. Tauc's line is fitted where α is 30,000 to 200,000 per cm, and no gap is given where it ends well below the cells' lowest transitions. The index is at 633 nm, from ε∞ in a finite field, with that spectrum's dispersion.", "check_against_measurements": {"summary": "Against measurements on dense films and bulk glasses of oxides and oxynitrides, this method's mean error, and its root-mean-square error in a change, were: density 1% low and 5% (45 cases); Young's modulus 18% low and 21% (29 cases); index 1% high and 3% (34 cases); dielectric constant κ 3% low and 37% (76 cases); Tauc gap 13% low and 23% (31 cases, and 1 with no value). Over amorphous materials of all sorts, they were 1% high and 2% for 50 bond lengths, and 1% high and 13% for 53 coordination numbers. No formation energy or thermal conductivity was compared.", "properties": {"density": {"bar": "met", "least_change_taken_as_resolved": "12%"}, "Young's modulus": {"bar": "missed, with an error in a change of 21% (23% among films), against a bar of 11% and 64% for predicting no change", "least_change_taken_as_resolved": "26%"}, "refractive index": {"bar": "missed, with an error in a change of 4.1% among films, against a bar of 3.5% and 19% for predicting no change", "least_change_taken_as_resolved": "7%"}, "dielectric constant κ": {"bar": "missed, with an error in a change of 37% (45% among films), against a bar of 15% and 90% for predicting no change", "least_change_taken_as_resolved": "57%"}, "Tauc gap": {"bar": "missed, with an error in a change of 23%, against a bar of 9% and 39% for predicting no change", "least_change_taken_as_resolved": "26%"}, "mean bond length": {"bar": "missed, with an error in a change of 2.7% among films, against a bar of 2% and 22% for predicting no change", "least_change_taken_as_resolved": "4%"}, "mean coordination number": {"bar": "missed, with an error in a change of 13% (15% among films), against a bar of 10% and 69% for predicting no change", "least_change_taken_as_resolved": "17%"}}}, "atoms_in_the_cell": {"Hf": 6, "O": 71, "Ta": 22, "Ti": 2}, "density_g_per_cm3": 7.404, "youngs_modulus_gpa": 107.824, "mean_coordination": 5.7, "mean_bond_length_angstrom": 1.981, "formation_energy_ev_per_atom": -3.168, "static_dielectric_constant": 17.558, "refractive_index": 2.08, "tauc_gap_ev": 4.757, "bulk_modulus_gpa": 82.337, "shear_modulus_gpa": 42.062, "electronic_dielectric_constant": 4.158, "hse06_gap_between_levels_at_gamma_ev": 4.748, "failures": [], "structure_from_the_learned_potential": {"cubic_cell_side_angstrom": 11.281, "positions_angstrom": {"Hf": [[0.527, 1.217, 1.917], [6.279, 1.668, 4.433], [3.932, 4.314, 9.894], [9.142, 8.535, 11.216], [1.109, 3.233, 10.665], [6.218, 10.227, 10.175]], "O": [[8.192, 2.644, 4.384], [1.902, 4.749, 9.249], [9.551, 6.483, 11.208], [9.902, 7.488, 5.211], [6.635, 5.661, 11.264], [5.659, 3.422, 10.136], [3.003, 3.801, 0.547], [4.324, 4.377, 7.925], [2.934, 2.478, 9.716], [10.591, 9.52, 3.629], [10.976, 1.684, 3.794], [8.651, 4.214, 1.276], [11.167, 6.964, 9.008], [2.612, 7.283, 7.979], [4.591, 2.516, 3.879], [6.753, 5.045, 3.868], [9.594, 4.946, 5.008], [8.858, 0.007, 4.903], [9.811, 9.404, 9.474], [1.144, 5.645, 1.054], [4.221, 1.55, 6.784], [10.659, 4.696, 8.018], [6.035, 11.227, 0.8], [10.343, 6.026, 2.719], [5.681, 3.409, 1.496], [5.084, 8.997, 0.414], [1.369, 1.265, 0.054], [3.9, 1.174, 1.445], [7.543, 9.094, 4.279], [4.569, 9.338, 9.085], [1.359, 10.66, 2.353], [4.999, 6.758, 1.909], [11.211, 2.504, 6.214], [8.433, 6.786, 8.609], [4.645, 9.951, 3.139], [10.407, 10.011, 6.568], [7.756, 7.931, 1.446], [3.739, 6.139, 10.867], [7.271, 6.02, 6.196], [8.277, 8.896, 6.892], [4.74, 0.436, 9.886], [5.473, 6.934, 8.189], [5.045, 7.601, 4.381], [8.554, 3.48, 7.052], [5.798, 11.215, 5.202], [0.72, 4.407, 4.118], [0.975, 7.53, 3.79], [8.353, 4.208, 9.781], [3.558, 4.963, 2.764], [2.922, 10.432, 0.116], [1.866, 0.746, 5.404], [2.5, 3.341, 5.884], [7.335, 0.904, 2.851], [2.034, 2.281, 2.951], [7.795, 1.937, 0.015], [10.885, 4.588, 10.583], [4.378, 5.153, 5.3], [2.384, 7.968, 1.656], [3.515, 9.672, 6.381], [0.853, 6.028, 6.214], [0.014, 3.183, 1.265], [5.807, 8.701, 6.525], [7.052, 8.287, 10.231], [0.082, 2.417, 9.169], [9.489, 0.917, 7.992], [2.196, 0.041, 8.422], [6.196, 3.137, 5.881], [10.812, 8.766, 1.012], [7.337, 10.631, 8.607], [8.195, 10.369, 0.033], [9.721, 0.685, 1.854]], "Ta": [[9.633, 5.544, 9.432], [10.211, 2.661, 7.709], [0.761, 8.891, 2.391], [2.928, 0.593, 10.105], [4.364, 10.536, 1.379], [4.19, 8.298, 7.699], [9.135, 10.331, 8.048], [1.191, 2.715, 4.672], [3.969, 2.951, 2.062], [10.354, 4.953, 1.205], [11.15, 6.175, 4.537], [9.454, 9.321, 5.083], [2.982, 0.19, 6.694], [5.793, 9.385, 4.673], [2.878, 6.17, 1.256], [7.119, 3.765, 11.265], [6.274, 7.394, 0.551], [4.331, 3.553, 6.32], [5.123, 5.871, 3.708], [1.125, 6.037, 8.072], [7.159, 7.369, 7.393], [7.977, 4.302, 5.45]], "Ti": [[7.929, 0.552, 1.083], [9.177, 1.191, 3.68]]}}, "structure_relaxed_by_dft": {"cubic_cell_side_angstrom": 11.212, "positions_angstrom": {"Hf": [[0.525, 1.182, 1.855], [6.315, 1.751, 4.366], [4.192, 4.372, 9.902], [9.131, 8.313, 10.965], [1.231, 3.365, 10.671], [6.02, 10.166, 9.973]], "O": [[8.175, 2.703, 4.371], [2.066, 4.836, 9.286], [9.68, 6.316, 0.013], [9.828, 7.463, 5.185], [6.012, 5.349, 10.759], [5.596, 2.964, 10.142], [3.153, 3.895, 0.551], [4.411, 4.266, 7.933], [3.021, 2.545, 9.695], [10.394, 9.46, 3.568], [10.933, 1.672, 3.712], [8.474, 4.169, 1.277], [11.15, 6.876, 9.083], [2.445, 7.366, 7.808], [4.579, 2.666, 3.981], [6.758, 5.248, 4.169], [9.553, 4.938, 5.084], [8.767, 0.065, 4.846], [9.925, 9.475, 9.465], [1.13, 5.429, 0.843], [4.22, 1.533, 6.718], [10.62, 4.682, 7.962], [5.956, 0.005, 0.641], [10.318, 5.947, 2.716], [5.717, 3.421, 1.58], [5.031, 8.946, 0.362], [1.418, 1.357, 0.039], [3.98, 1.199, 1.631], [7.418, 9.044, 4.338], [4.332, 9.323, 8.867], [1.349, 10.561, 2.326], [5.05, 6.661, 1.9], [11.151, 2.418, 6.115], [8.555, 7.107, 9.107], [4.672, 9.925, 3.126], [10.324, 10.035, 6.496], [7.53, 7.506, 0.855], [3.735, 6.333, 10.831], [7.517, 5.908, 6.834], [8.313, 8.756, 6.987], [4.662, 0.443, 9.598], [5.22, 6.789, 7.948], [4.856, 7.623, 4.457], [8.584, 3.343, 7.124], [5.852, 0.043, 5.192], [0.755, 4.393, 4.074], [0.946, 7.54, 3.834], [8.138, 4.297, 9.718], [3.502, 4.99, 2.811], [2.938, 10.51, 0.079], [1.926, 0.746, 5.223], [2.462, 3.307, 5.914], [7.303, 0.948, 2.738], [2.064, 2.318, 2.882], [7.872, 1.821, 11.147], [10.653, 4.305, 10.486], [4.301, 5.166, 5.327], [2.26, 7.845, 1.665], [3.692, 9.649, 6.042], [0.861, 5.949, 6.195], [11.211, 3.126, 1.304], [5.91, 8.673, 6.606], [6.477, 8.125, 9.668], [0.436, 2.495, 9.007], [9.576, 0.94, 8.152], [2.127, 0.07, 8.217], [6.214, 3.145, 5.899], [10.673, 8.65, 0.975], [7.337, 10.574, 8.571], [8.018, 10.038, 0.049], [9.686, 0.61, 1.783]], "Ta": [[9.577, 5.474, 9.393], [10.32, 2.63, 7.708], [0.638, 8.832, 2.404], [2.862, 0.679, 9.898], [4.346, 10.522, 1.363], [4.091, 8.227, 7.483], [9.159, 10.315, 8.046], [1.207, 2.693, 4.62], [3.957, 3.0, 2.152], [10.222, 4.837, 1.235], [11.088, 6.124, 4.557], [9.299, 9.255, 5.085], [3.008, 0.174, 6.538], [5.664, 9.413, 4.773], [2.803, 6.101, 1.243], [7.026, 3.563, 11.171], [5.864, 7.172, 0.211], [4.318, 3.524, 6.283], [5.086, 5.928, 3.776], [1.151, 5.986, 8.071], [7.093, 7.456, 7.796], [7.942, 4.345, 5.661]], "Ti": [[7.918, 0.406, 1.011], [9.117, 1.236, 3.623]]}}, "run_times": ["melt and quench on the learned potential PET-MAD-S 1.6 (with VASP's single points, to correct its pressure), 6 runs (98 to 101 atoms): 6,433 to 8,288 s each on 4 vCPUs (AMD EPYC).", "r²SCAN+rVV10 relaxation in VASP, 6 runs (98 to 101 atoms): 455 to 1,977 s each on 16 vCPUs (AMD EPYC, Intel Xeon).", "r²SCAN response to a field in VASP, 4 runs (98 to 101 atoms): 1,579 to 2,398 s each on 16 vCPUs (AMD EPYC, Intel Xeon).", "r²SCAN+rVV10 force constants in VASP, 4 runs (98 to 101 atoms): 584 to 995 s each on 16 vCPUs (AMD EPYC, Intel Xeon).", "r²SCAN+rVV10 elastic constants in VASP, 6 runs (98 to 101 atoms): 808 to 2,617 s each on 16 vCPUs (AMD EPYC, Intel Xeon).", "HSE06 levels in VASP, 4 runs (98 to 101 atoms): 253 to 405 s each on 16 vCPUs (AMD EPYC).", "r²SCAN optical spectrum in VASP, 4 runs (98 to 101 atoms): 510 to 1,078 s each on 16 vCPUs (AMD EPYC, Intel Xeon)."]}